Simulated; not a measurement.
{"formula": "LaMo6Se8", "space_group": "R-3", "property": "band gap", "method": {"name": "HSE06, without phonons or spin–orbit coupling", "program": "dft", "known_error": "In our tests HSE06 and r²SCAN disagreed on which magnets are half-metals, as on Co₂MnSi and Co₂FeSi, and we have no test of one spin's gap against measurement."}, "notes": ["HSE06 exaggerates a metal's splitting of the spins, and can make a half-metal of one that really has no such gap, or no moments.", "The calculation keeps the crystal's symmetry, so it could miss a gap that needs orbitals or charges to order, or atoms to pair."], "caution": "Some of these results are doubtful; see the notes after them.", "structure": {"cell": {"a": 9.575, "c": 12.071}, "sites": [["La", "3a", 0, 0, 0], ["Mo", "18f", 0.0149, 0.1671, 0.4086], ["Se", "6c", 0, 0, 0.2431], ["Se", "18f", 0.0001, 0.6285, 0.7491]], "relaxed_in": "r²SCAN", "starting_structure": "a calculated one from the Materials Project"}, "values": {"band_gap_eV": 0.0, "gap_of_one_spin_eV": 1.47}, "measured": ["Measured: band gap 0 eV (Chevrel phase, a metal, no gap)."], "ground_state": {"method": "r²SCAN", "program": "dft", "energy_above_hull_meV_per_atom": 0, "band_gap_eV": 0.0, "magnetic_order": "ferromagnetic", "kind_of_order_is_decided_in_this_method": false}, "notes_on_the_results": {"notes": ["It is a half-metal in HSE06: the majority spin has a gap of 1.47 eV, with the Fermi level about 0.1 eV above the gap's lower edge.", "In r²SCAN it isn't a half-metal.", "HSE06's run for the gap ends with other moments than the ground state's: the net moment per formula unit goes from 0.68 to 1.00 μB.", "The remaining notes are on the crystal's structure and ground state.", "The magnetic order is undecided, since the lowest states are too close to rank with confidence. DFT often gives a metal weak moments that the real one lacks, so this one's may not be real.", "The ground state's Fermi level lies about 0.2 eV below a gap of about 0.9 eV, with 1 hole between them for every 15 atoms."]}, "run_times": {"this_property": ["HSE06 single point with band energies (15 atoms, 54 k-points, bands at 8 k-points, spin-polarised): 9.8 min on 16 vCPUs (AMD EPYC).", "PBEsol+U single point (15 atoms, 3×3×3 k-mesh, spin-polarised): 21 s on 4 vCPUs (AMD EPYC).", "HSE06 single point (15 atoms, 54 k-points, spin-polarised): 3.6 min on 16 vCPUs (AMD EPYC).", "Together these used 3.6 vCPU-hours."]}}